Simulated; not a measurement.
{"step": "ScCp2Cl* → ScCp2* + Cl*", "abbreviations": {"Cp": "cyclopentadienyl, C5H5"}, "face": "ScSi(010)", "about": "Part of a network of reactions for the thermal atomic layer deposition of ScSi on itself. The slab was cut from the crystal at rev-vdW-DF2's lattice (a = 3.975, b = 9.870, c = 3.658 Å), and is 7.6 Å thick, with its lowest 50% of atoms held and Sc and Si outermost. In rev-vdW-DF2 it had the lowest surface energy of 26 endings of 9 low-index faces that aren't polar, each in its smallest cell, at chemical potentials midway between those of the film's equilibria with its two neighbouring solids. In rev-vdW-DF2's tests of this slab with Cl, CO and an adatom, a finer k-mesh than the energies' moved an energy of adsorption by up to 0.01 eV (0.6%), a wider cell (where the site was the same) by 0.007 eV (0.3%), and more held layers by 0.02 eV (1.1%), where the percentages are of those energies' mean size. Its low work function can bring the program's warning of density in the vacuum, but 7.5 Å more vacuum moved the energies of HN(CH₃)₂, CH₃ and Br by at most 0.001 eV (0.1% of their binding).", "method": "Plane-wave PAW DFT in our DFT code. rev-vdW-DF2 made the structures and vibrations, from starts that learned potentials proposed, and r²SCAN+rVV10, optB88-vdW and RPBE are single points on those structures. optB88-vdW is close kin to rev-vdW-DF2, so their agreement shows little, and RPBE has no dispersion, so it binds large fragments too weakly. A star marks what is adsorbed. Each fragment is alone in its cell on a clean face, where a film that grows is crowded and rough. Energies are electronic, with no zero-point energy unless they say so. The slab is Sc44Si44, with its lowest 44 atoms held, in a cell of 1.60 nm² by 27.5 Å, with a dipole correction. Its k-mesh is 2×2 shifted for structures and 2×2 shifted for energies, which are extrapolated from a Gaussian smearing of 0.2 eV. Each energy had a search for lower electronic states. rev-vdW-DF2's also tested for a magnet, and the other methods have spin only where it found one. Wavenumbers are with the slab held still, so by the reduced mass the stretch of a bond to one of its atoms is too low, by up to about half where that atom is much the lighter. Reactants and products are each at their lowest found, and apart, from runs that aren't among those timed here. For a metal complex that any cycle doses, a whole silane, H2, O2, O3 and N2O, that is only among the forms in which it lands from the gas. Free molecules and solids were relaxed in rev-vdW-DF2 too, in cells and meshes of their own, and each method has one cutoff for them and the slab. Atoms count as bonded within 1.22 times the sum of their covalent radii plus 0.1 Å, and hollows of different stacking aren't told apart.", "search": "The learned potential PET-MAD began 18 scans and 40 guesses with the bonds half made, and refined the lowest, which it also tried at 24 other places. Another learned potential climbed from 32 copies of the lowest tops. DFT tried 3 of the lowest paths, and a lower one may exist. Moves between sites and conformers are taken to be faster than the step. One calculator jumped between all these structures, which is the likely cause of any warning on its trajectory's energy.", "known_errors": ["Against 15 barriers of small molecules on Ru, Rh, Ir and NiAl, derived from measurements (three are those of functionals that match molecular beams, one of them RPBE), the mean absolute error was 0.41 eV (46% of the mean size) in rev-vdW-DF2, 0.50 (55%) in r²SCAN+rVV10, 0.35 (39%) in optB88-vdW and 0.16 (18%) in RPBE. On average rev-vdW-DF2 put the 7 from the gas 0.56 eV (77%) too low, the 5 splittings on the surface 0.29 eV (31%) too low and the 3 recombinations 0.28 eV (22%) too high. In rev-vdW-DF2, 29 differences between them of over 0.2 eV (0.87 on average) were 58% off, and 86% had the right sign. So rev-vdW-DF2 missed our pass mark (0.2 eV and 25%, with differences under 50% off and 85% right in sign). RPBE met it. Trends between faces are barely tested. No measured case had a halogen, a precursor or a large ligand, or was on Mo or a silicide.", "In all 26 whole reactions that were checked against tabulated enthalpies (of metal halides, carbonyls and RuO₄), all four methods put the way from the gaseous precursor to the film too far uphill, by a mean 1.6 to 1.9 eV a molecule (47% to 57% of the mean size). Their spread doesn't show this error, and how it's shared among the steps is unknown.", "A random 162 steps were searched again on PET-MAD alone, about three times as hard and from another seed. In rev-vdW-DF2 its top was over 0.1 eV lower (about 14% of a typical barrier) in 24, and that much higher in 11. Only 10 of the lower ones were converged saddles that lead to the products, and those were at most 0.5 eV lower.", "As a test of the program alone, VASP made r²SCAN+rVV10 single points on the same structures for 1099 steps of smaller fragments without spin. Its barriers differed from our DFT code's by a mean 0.004 eV (0.6% of their mean size), and by at most 0.03."], "outcome": "The top is a saddle that was converged on DFT's forces, with a negative curvature along its mode. DFT relaxations from its two sides gave the structures before and after it. Those could stop at 0.05 eV/Å, so either may be a shelf and no true minimum.", "top_above_the_reactants_eV": {"rev-vdW-DF2": 0.27, "r²SCAN+rVV10": 0.3, "optB88-vdW": 0.26, "RPBE": 0.2, "range": "0.10 eV, 39% of their mean size (0.04 eV without RPBE)"}, "top_above_the_free_molecule_eV": {"rev-vdW-DF2": -2.19, "r²SCAN+rVV10": -2.26, "optB88-vdW": -2.32, "RPBE": -0.46, "range": "1.86 eV, 103% of their mean size (0.13 eV without RPBE)", "signs": "agree"}, "reaction_energy_eV": {"rev-vdW-DF2": -0.1, "r²SCAN+rVV10": -0.07, "optB88-vdW": -0.07, "RPBE": -0.18, "range": "0.11 eV, 105% of their mean size (0.03 eV without RPBE)", "signs": "agree"}, "rates": {"about": "By transition-state theory, at kT/h over the highest in free energy of the top and the two sides, with no tunnelling, diffusion or count of equivalent paths. Where two fragments meet, a constant is per site, and is to be multiplied by both coverages. The adsorbate's atoms vibrate harmonically on a rigid slab, with imaginary modes and those under 50 cm⁻¹ raised to that, which understates the entropy of what is loosely bound.", "°C": [200, 300, 400], "forward": {"rev-vdW-DF2_zero_point_change_to_the_top_eV": -0.02, "rev-vdW-DF2_prefactor_over_the_top_at_300_°C_per_s": "3.3e+12", "log10_rate_constant_per_s": {"rev-vdW-DF2": [9.8, 10.3, 10.6], "r²SCAN+rVV10": [9.6, 10.1, 10.5], "optB88-vdW": [9.9, 10.4, 10.7], "RPBE": [10.6, 11.0, 11.2], "range": [1.0, 0.9, 0.7], "range_without_RPBE": [0.3, 0.3, 0.2]}}, "backward": {"rev-vdW-DF2_zero_point_change_to_the_top_eV": 0.04, "rev-vdW-DF2_prefactor_over_the_top_at_300_°C_per_s": "4.6e+12", "log10_rate_constant_per_s": {"rev-vdW-DF2": [8.3, 9.1, 9.6], "r²SCAN+rVV10": [8.4, 9.1, 9.7], "optB88-vdW": [8.7, 9.4, 9.9], "RPBE": [8.2, 9.0, 9.5], "range": [0.5, 0.4, 0.4], "range_without_RPBE": [0.4, 0.3, 0.3]}}, "from_the_gas": {"about": "Of an ideal gas that is trapped at every collision, and then either leaves or takes this step, on 15 sites a nm².", "collisions_per_site_and_s_at_10_Pa": [5600.0, 5100.0, 4700.0], "log10_chance_per_collision": {"rev-vdW-DF2": [0.0, 0.0, 0.0], "r²SCAN+rVV10": [0.0, 0.0, 0.0], "optB88-vdW": [0.0, 0.0, 0.0], "RPBE": [-1.2, -1.9, -2.4], "range": [1.2, 1.9, 2.4], "range_without_RPBE": [0.0, 0.0, 0.0]}}}, "in_rev-vdW-DF2": {"apart": {"ScCp2Cl*": "Sc to 3 Sc and 1 Si; C to 1 Sc (×3); H to 1 Sc (×2); Cl to 1 Sc", "ScCp2*": "Sc to 4 Sc and 1 Si; C to 1 Sc (×4); H to 1 Sc (×4)", "Cl*": "Cl to 2 Sc"}, "along_the_path": {"before": {"eV_against_the_top_on_the_structures_mesh": -0.26, "parting_Sc1–Cl22_Å": 2.64, "bonded": "Sc to 3 Sc and 1 Si; C to 1 Sc (×3); H to 1 Sc (×3); Cl to 1 Sc"}, "top": {"eV_against_the_top_on_the_structures_mesh": 0.0, "parting_Sc1–Cl22_Å": 3.53, "bonded": "Sc to 3 Sc and 1 Si; C to 1 Sc (×3); H to 1 Sc (×3); Cl to 1 Sc"}, "after": {"eV_against_the_top_on_the_structures_mesh": -0.27, "parting_Sc1–Cl22_Å": 4.54, "bonded": "Sc to 4 Sc and 1 Si; C to 1 Sc (×4); H to 1 Sc (×4); Cl to 2 Sc"}}, "at_the_top": {"bonds_to_the_slab_Å": {"Sc1–Si(s)": [2.82], "Sc1–Sc(s)": [3.5, 3.54, 3.62], "C8–Sc(s)": [2.66], "H9–Sc(s)": [2.24], "C10–Sc(s)": [2.54], "H11–Sc(s)": [2.12], "C16–Sc(s)": [2.52], "H17–Sc(s)": [2.14], "Cl22–Sc(s)": [2.48]}, "own_bonds_Å": {"Sc1–C2": 2.52, "Sc1–C4": 2.52, "C2–C4": 1.41, "Sc1–C6": 2.46, "C4–C6": 1.42, "Sc1–C8": 2.43, "C6–C8": 1.43, "Sc1–C10": 2.48, "C2–C10": 1.43, "C8–C10": 1.46, "Sc1–C12": 2.47, "Sc1–C14": 2.56, "C12–C14": 1.41, "Sc1–C16": 2.63, "C14–C16": 1.43, "Sc1–C18": 2.62, "C16–C18": 1.43, "Sc1–C20": 2.53, "C12–C20": 1.43, "C18–C20": 1.41}, "bader_charge_e": -0.95, "bader_charges_e": {"Sc1": 1.49, "C2": -0.14, "C4": -0.1, "C6": -0.14, "C8": -0.32, "C10": -0.32, "C12": -0.16, "C14": -0.15, "C16": -0.3, "C18": -0.14, "C20": -0.12, "Cl22": -0.77}, "work_function_eV": {"clean": 2.94, "with_it": 3.13}, "d_band_centre_of_the_bonded_atoms_when_clean_eV": 1.38, "largest_move_of_a_slab_atom_Å": 0.17, "wavenumbers_cm-1": "69i 49 65 67 74 107 117 124 135 150 189 212 219 235 241 276 304 317 579 595 597 599 747 759 769 773 780 819 820 823 839 872 885 889 902 923 936 984 1028 1032 1049 1054 1064 1074 1108 1124 1187 1222 1269 1347 1357 1361 1391 1411 1415 1421 2735 2801 2829 3118 3119 3125 3130 3139 3141 3152", "structure_Å": "Sc1 0.00 0.00 2.45; C2 2.19 -0.57 3.58; H3 2.91 0.21 3.80; C4 1.17 -1.01 4.45; H5 0.97 -0.62 5.44; C6 0.42 -2.02 3.79; H7 -0.43 -2.56 4.20; C8 0.97 -2.22 2.48; H9 0.96 -3.21 1.97; C10 2.10 -1.31 2.36; H11 3.02 -1.65 1.82; C12 -0.93 1.46 4.22; H13 -0.19 1.94 4.85; C14 -1.48 2.01 3.04; H15 -1.28 2.99 2.63; C16 -2.41 1.06 2.51; H17 -3.25 1.37 1.85; C18 -2.45 -0.06 3.39; H19 -3.08 -0.94 3.27; C20 -1.55 0.19 4.44; H21 -1.38 -0.46 5.29; Cl22 1.58 3.16 2.37; Si(s) 0.15 0.05 -0.36; Sc(s) 0.54 2.73 0.15; Sc(s) -2.48 0.53 0.04; Sc(s) -0.15 -2.64 0.10; Sc(s) 2.78 -0.51 0.04"}}, "notes": ["Whatever has over nine atoms other than H is in a wider cell than the rest. Each energy is taken against its own cell's clean slab."], "run_times": ["a search for a fragment's poses with the learned potential PET-MAD (110 atoms): 1,942 s on 16 vCPUs (Intel Xeon).", "a search for a step's saddles with the learned potential PET-MAD (110 atoms): 1,077 s on 16 vCPUs (AMD EPYC).", "rev-vdW-DF2 search for a saddle and its ends in our DFT code, with the learned potential PET-MAD choosing the steps (110 atoms): 1,291 s on 16 vCPUs (Intel Xeon).", "rev-vdW-DF2 relaxation of a slab in our DFT code (88 atoms): 95 s on 16 vCPUs (Intel Xeon).", "rev-vdW-DF2 single point on a slab in our DFT code, with a search for lower electronic states, 3 runs (88 to 110 atoms): 34 to 408 s each on 16 vCPUs (AMD EPYC, Intel Xeon).", "r²SCAN+rVV10 single point on a slab in our DFT code, with a search for lower electronic states, 2 runs (88 to 110 atoms): 173 to 270 s each on 16 vCPUs (Intel Xeon).", "optB88-vdW single point on a slab in our DFT code, with a search for lower electronic states, 2 runs (88 to 110 atoms): 49 to 138 s each on 16 vCPUs (AMD EPYC, Intel Xeon).", "RPBE single point on a slab in our DFT code, with a search for lower electronic states, 2 runs (88 to 110 atoms): 38 to 48 s each on 16 vCPUs (AMD EPYC, Intel Xeon).", "searches for saddles and their ends with a learned potential, and not DFT (110 atoms): 26 s on one shared H100.", "rev-vdW-DF2 force constants of an adsorbate by finite differences in our DFT code, 4 runs (110 atoms): 541 to 1,658 s each on 16 vCPUs (AMD EPYC, Intel Xeon)."]}